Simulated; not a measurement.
{"formula": "Y6CS2", "space_group": "C2/m", "property": "electric field gradients and quadrupole couplings", "method": {"name": "r²SCAN+rVV10", "program": "dft", "known_error": "In our tests on 74 crystals, none a known magnet or with a U, 83 quadrupole couplings lay typically 10% from the measured ones, but small ones can be far off, and in four salts with nearly degenerate d orbitals Fe's Mössbauer splittings were mostly 1.6 to 3 times too large."}, "notes": ["The gradients are for atoms at rest. Vzz is the tensor's principal value of largest size. A coupling is the size of eQVzz/h, for the isotope's tabulated quadrupole moment Q (Stone, IAEA, INDC(NDS)-0833, 2021). A site's number counts its element's sites in the structure's order.", "The remaining notes are on the crystal's structure and ground state.", "r²SCAN+rVV10 can give a metal moments that are too large, or that the real one lacks, and can choose the wrong order."], "caution": "Some of these results are doubtful; see the notes after them.", "structure": {"cell": {"a": 16.088, "b": 3.741, "c": 7.641, "beta": 102.74}, "sites": [["Y", "4i", 0.1573, 0, 0.0702], ["Y", "4i", 0.1598, 0, 0.5837], ["Y", "4i", 0.4956, 0, 0.2185], ["C", "2a", 0, 0, 0], ["S", "4i", 0.3318, 0, 0.6677]], "relaxed_in": "r²SCAN+rVV10", "starting_structure": "a calculated one from the Alexandria database"}, "values": {"sites": {"Y1": {"Vzz_1e21_V_per_m2": -5.05, "asymmetry": 0.39}, "Y2": {"Vzz_1e21_V_per_m2": -2.63, "asymmetry": 0.2}, "Y3": {"Vzz_1e21_V_per_m2": 5.44, "asymmetry": 0.11}, "C": {"Vzz_1e21_V_per_m2": null}, "S": {"Vzz_1e21_V_per_m2": 1.36, "asymmetry": 0.0, "isotope": "33S", "quadrupole_coupling_size_MHz": 2.29, "highest_NQR_line_MHz": 1.14}}}, "ground_state": {"method": "r²SCAN+rVV10", "program": "dft", "energy_above_hull_meV_per_atom": 96, "magnetic_order": "ferromagnetic", "kind_of_order_is_decided_in_this_method": false}, "notes_on_the_results": {"notes": ["The run for the nuclei lost most of the crystal's weak moments, so its values aren't those of the magnetic state.", "In 10²¹ V/m², Vzz comes out as +0.46 (asymmetry 0.41) at C. That isn't given as a value, since it changes much with the k-points.", "At S, a coarser mesh of k-points changes the gradient by 22%.", "Among the atoms of S, Vzz lies along 2 different directions.", "By Löwdin's projections, S's p orbital along the axis of Vzz holds 1.54 electrons, and the two across it 1.56 each on average. These counts move charge from anions to cations, so they compare only between sites with like neighbours, and to about 0.03 electron. In our tests an imbalance of under 0.2 electron followed the gradient poorly.", "At Y1, Y2 and Y3, a coarser mesh of k-points may change the gradient by up to a quarter, or by 0.04 × 10²¹ V/m² where it is small.", "The remaining notes are on the crystal's structure and ground state.", "The magnetic order is undecided, since no other order was obtained on this structure.", "A distortion to a lower symmetry shifts atoms by up to 0.01 Å, which is averaged out in the structure that is given."]}, "run_times": {"this_property": ["r²SCAN+rVV10 single point with electric field gradients, with its SCF unconverged (9 atoms, 2,000 k-points, spin-polarised): 12 min on 16 vCPUs (AMD EPYC).", "r²SCAN+rVV10 single point with electric field gradients, 2 runs (9 atoms, spin-polarised): 12 min (972 k-points) and 14 min (2,000 k-points) on 16 vCPUs (AMD EPYC).", "r²SCAN+rVV10 single point (9 atoms, 450 k-points, spin-polarised): 9.8 min on 16 vCPUs (AMD EPYC).", "Together these used 13 vCPU-hours."]}}